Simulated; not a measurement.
{"formula": "Sr2RhIrO6", "space_group": "C2/m", "property": "Mössbauer parameters", "of": {"nucleus": "193Ir"}, "method": {"name": "r²SCAN", "program": "dft", "known_error": "These runs use the DFT code's usual PAW data, as the ground state did."}, "notes": ["The hyperfine field rests on the calculated magnetic order, leaves out its orbital and dipolar parts, which can be as large, and isn't given as a value. It has hardly been tested at this nucleus, and may be several times off.", "Spin–orbit coupling is left out, which can move the gradients at and beside Ir. In our tests it moved some heavy elements' by next to nothing, and Bi's in Bi₂Se₃ by over half.", "The gradients are those of the magnetic state, whose order, uneven filling of the orbitals or slight distortion can give a site a gradient or an asymmetry that the structure's symmetry forbids.", "The gradient at Ir depends on how its open d shell is filled, which spin–orbit coupling, left out here, can change. In our tests on four salts of Fe with nearly degenerate d orbitals, the splittings were mostly 1.6 to 3 times too large.", "Where the asymmetry is near 1, the signs and Vzz's axis say little.", "The remaining notes are on the crystal's structure and ground state.", "Without a U, r²SCAN can turn an insulating oxide or halide with moments into a metal.", "The magnetic orders were compared without spin–orbit coupling, which is strong on Rh and Ir, and can change which is lowest.", "r²SCAN can give a metal moments that are too large, or that the real one lacks, and can choose the wrong order."], "caution": "The crystal's structure or ground state is in some doubt; see the notes after the results.", "values": {"sites": {"Ir": {"isomer_shift_mm_per_s": -0.49, "quadrupole_splitting_mm_per_s": 0.47, "Vzz_1e21_V_per_m2": 2.63, "asymmetry": 0.99, "contact_hyperfine_field_T": null}}}, "structure": {"cell": {"a": 10.175, "b": 3.204, "c": 7.494, "beta": 90.21}, "sites": [["Sr", "4i", 0.2488, 0, 0.2451], ["Rh", "2a", 0, 0, 0], ["Ir", "2c", 0, 0, 0.5], ["O", "4i", 0.0649, 0, 0.7458], ["O", "4i", 0.3788, 0, 0.9543], ["O", "4i", 0.3807, 0, 0.546]], "relaxed_in": "r²SCAN", "starting_structure": "a guess, made by putting other elements into another crystal's structure, and relaxing or resizing it with learned potentials"}, "ground_state": {"method": "r²SCAN", "program": "dft", "energy_above_hull_meV_per_atom": 0, "magnetic_order": "ferromagnetic", "kind_of_order_is_decided_in_this_method": false}, "notes_on_the_results": {"notes": ["The parameters are for atoms at rest. Velocities are for the γ ray of 73 keV. The splitting has the sign of eQVzz, for the ground level's tabulated quadrupole moment Q of +751 mb (Stone, IAEA, INDC(NDS)-0833, 2021).", "At Ir the asymmetry is so near 1 that the quadrupole splitting and Vzz have no sign.", "At Ir the calculation gives a contact hyperfine field of −48.3 T, counted as positive along the crystal's net spin moment.", "By Löwdin's projections in the DFT code, Ir's d orbitals hold 6.96 electrons, and dxy + dx²−y² − (dxz + dyz)/2 − dz² is +0.19, with z along the axis of Vzz. These counts move charge from anions to cations, so they compare only between sites with like neighbours, and to about 0.03 electron. A positive imbalance makes Vzz more positive, but uneven p orbitals, which aren't counted, often outweigh it.", "The isomer shift is against Ir metal, from the density at the nucleus by a straight line that is fitted to the measured shifts of 7 sites. So few sites make the known error itself unsure, and five of them are complex ions, which we calculated in salts of our own choice.", "The remaining notes are on the crystal's structure and ground state.", "The magnetic order is undecided, since the lowest states are too close to rank with confidence."]}, "run_times": {"this_property": ["r²SCAN single point with electric field gradients (10 atoms, 3,402 k-points, spin-polarised): 79 s on 16 vCPUs (Intel Xeon).", "r²SCAN single point with electric field gradients on a coarser k-mesh as a check (10 atoms, 1,600 k-points, spin-polarised): 38 s on 16 vCPUs (Intel Xeon).", "r²SCAN single point (10 atoms, 768 k-points, spin-polarised): 41 s on 16 vCPUs (AMD EPYC).", "Together these used 42 vCPU-minutes."]}}